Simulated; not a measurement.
{"formula": "NiPtP", "space_group": "P2_1/m", "property": "relaxed structure and formation energy", "method": {"name": "r²SCAN", "program": "our DFT code", "known_error": "On compounds other than oxides and halides in our tests, it missed measured formation enthalpies by 0.06 eV per atom and volumes by 1.6% on average. Its competing phases and elements may have used any of our builds. Put on one zero, their energies agreed within 0.13 meV per atom in nine of ten, but about one magnetic run in fifty ended in another state."}, "notes": ["A learned potential took the relaxation's first steps, and DFT finished it. No distortion of lower symmetry was looked for, except any that an order of spins or orbitals brings, so the crystal may be unstable against one.", "The values with spin–orbit coupling rest on a further run, with no atom moved. All the others leave it out. In our tests on six compounds, our DFT code and VASP differed by 0.01 eV per atom on average in the coupling's effect on the formation energy.", "The hull is built from a list of measured and predicted phases of these elements, in the same method. Most of those were relaxed by a learned potential and then loosely by DFT, which in a few left the potential's cell as it was.", "In our tests the cohesive energies of 22 transition metals missed by 0.4 eV per atom on average, and a compound carries its elements' errors in proportion.", "The states at the Fermi level are averaged over about 0.1 eV.", "The formation energy is relative to ferromagnetic fcc Ni, fcc Pt and black P (measured enthalpies usually start from red P or else from white P, which lies higher).", "Our list of phases has no other structure of this formula, so none was compared."], "structure": {"cell": {"a": 3.99, "b": 3.531, "c": 5.83, "beta": 106.44}, "sites": [["Ni", "2e", 0.2247, 0.25, 0.478], ["Pt", "2e", 0.7546, 0.25, 0.874], ["P", "2e", 0.6697, 0.25, 0.2608]], "relaxed_in": "r²SCAN", "before_relaxation": {"source": "a calculated one from the Alexandria database", "space_group": "P2_1/m", "cell": {"a": 4.024, "b": 3.56, "c": 5.862, "beta": 106.32}, "sites": [["Ni", "2e", 0.2229, 0.25, 0.4789], ["Pt", "2e", 0.7559, 0.25, 0.8731], ["P", "2e", 0.667, 0.25, 0.2594]]}}, "values": {"formation_energy_eV_per_atom": -0.454, "energy_above_hull_meV_per_atom": 63, "cohesive_energy_eV_per_atom": 5.03, "band_gap_eV": 0.0, "states_at_fermi_level_per_eV_per_atom": 0.33, "unenhanced_sommerfeld_coefficient_mJ_per_K2_per_mol_of_atoms": 0.79, "density_g_per_cm3": 12.01, "volume_Å3_per_atom": 13.13, "magnetic_order": "none", "formation_energy_with_spin_orbit_eV_per_atom": -0.436, "band_gap_with_spin_orbit_eV": 0.0, "states_at_fermi_level_with_spin_orbit_per_eV_per_atom": 0.34, "dimensions_of_bonding": 3, "is_polar": false, "nearest_neighbours_Å": {"Ni–P": 2.22, "Pt–P": 2.37}, "neighbours": {"Ni": "4 P (1 at 2.22, 2 at 2.29 and 1 at 2.45 Å), 4 Ni (2 at 2.58 and 2 at 2.77 Å) and 3 Pt (1 at 2.65 and 2 at 2.73 Å) [NiP₄ tetrahedron, uneven bonds, angles 101 to 117°]", "Pt": "3 P (1 at 2.37 and 2 at 2.42 Å), 3 Ni (1 at 2.65 and 2 at 2.73 Å) and 2 Pt at 2.74 Å [2 more P at 3.17 Å]", "P": "4 Ni (1 at 2.22, 2 at 2.29 and 1 at 2.45 Å) and 3 Pt (1 at 2.37 and 2 at 2.42 Å)"}, "lowest_mixture_of_other_formulas": [{"formula": "Ni2PtP", "space_group": "Cmcm", "share_of_atoms": 0.667, "formation_energy_eV_per_atom": -0.454, "structure_is_by_analogy": true}, {"formula": "PtP2", "space_group": "Pa-3", "share_of_atoms": 0.188, "formation_energy_eV_per_atom": -0.794, "structure_is_from": "the Materials Project"}, {"formula": "Pt5P2", "space_group": "C2/c", "share_of_atoms": 0.146, "formation_energy_eV_per_atom": -0.445, "structure_is_from": "the Materials Project"}], "energy_above_that_mixture_meV_per_atom": 63}, "notes_on_the_results": {"notes": ["Through its 4 P, Ni shares edges with 4 Ni and 1 Pt, and corners with 4 Ni (Ni–P–Ni 101 to 117°) and 10 Pt. Through its 3 P, Pt shares edges with 1 Ni and 2 Pt, and corners with 10 Ni and 2 Pt (Pt–P–Pt 94°).", "No lower state came from starting with parallel spins."]}, "run_times": {"relaxation_and_ground_state": ["The learned potential PET-OMat, first guess at the structure, which DFT may not use (6 atoms): 11 s on 4 vCPUs (AMD EPYC).", "Our DFT code, r²SCAN single point, 5 runs (6 atoms): from 8 s (400 k-points, light settings) to 21 s (1,120 k-points) on 4 vCPUs (AMD EPYC), summing to 65 s.", "Our DFT code, r²SCAN relaxation (6 atoms, 480 k-points, 7 steps): 11 s on 16 vCPUs (AMD EPYC).", "Our DFT code, r²SCAN single point with band energies (6 atoms, 560 k-points, bands at 757 k-points): 9 s on 16 vCPUs (AMD EPYC).", "Our DFT code, r²SCAN single point with density of states (6 atoms, 224 k-points, 1,792-point k-mesh for the density of states): 7 s on 16 vCPUs (AMD EPYC).", "Our DFT code, r²SCAN+SOC single point with density of states (6 atoms, 224 k-points, 1,792-point k-mesh for the density of states): 29 s on 16 vCPUs (AMD EPYC).", "Together these used 20 vCPU-minutes."]}}